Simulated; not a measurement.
{"material": "Al₀.₈₁₂₅Ga₀.₁₈₇₅As/ZnS₀.₁₈₇₅Se₀.₆₈₇₅Te₀.₁₂₅ on Ge(110)", "family": "junctions between semiconductors of different families", "design": {"substrate": "Ge", "face": "110", "first": "Al0.8125Ga0.1875As", "second": "ZnS0.1875Se0.6875Te0.125"}, "junction": "Al₀.₈₁₂₅Ga₀.₁₈₇₅As/ZnS₀.₁₈₇₅Se₀.₆₈₇₅Te₀.₁₂₅ on Ge(110)", "substrate": "Ge", "face": "110", "method": "VASP. Each layer is strained to the substrate's lattice and relaxed in r²SCAN+rVV10. Its band edges are HSE06's, plus the shift that spin–orbit coupling gives the valence edge in r²SCAN. A superlattice of the two, relaxed in r²SCAN, lines them up. An alloy's conduction edge is the centre of its lowest unfolded valley. Its valence edge comes from the centre of its cell's three top levels, split again by the standard three-band formula, with its parents' calculated splitting under this strain and the cell's own strength of spin–orbit coupling.", "check_against_measurements": {"summary": "Against 14 measured junctions between families, the barrier for holes missed by 0.38 eV on average and by up to 0.75. Ten have germanium or its tin alloy as one side, six of them from one laboratory, and all ten steps came out too large in size. Only two join a III–V to a II–VI, and both came out about 0.2 eV too small. The other two, with silicon and copper chloride, came out 0.6 eV too small, and silicon-rich layers were left out of these rules after that was seen. Ten were measured on (001), where the offset depends on the interface's make-up, and all were calculated on (110). Barriers for electrons missed by 0.34 on average, their changes were no better than predicting none, and the gaps weren't scored.", "properties": {"barrier for holes": {"bar": "missed, with values 0.38 eV off on average against a bar of 0.34, though its error in a change is 0.17 where predicting no change has 0.49", "least_change_taken_as_resolved": "0.65 eV"}}, "failed": {"barrier for electrons": "an error in a change of 0.34 eV, against a bar of 0.17 and 0.33 for predicting no change"}}, "limits": "The atoms are at rest and the interfaces abrupt. Each layer is taken as coherent and uniform, whether or not it could be grown so. This method's gaps are mostly too small, by up to about 0.3 eV in cubic III–V compounds, 0.5 in cubic II–VI ones and 0.9 in ZnO, so it can close a narrow gap that is really open. Real interfaces between families mix and dope each other, which is left out. Against the centre of the top levels in cells of 256 atoms, in r²SCAN without spin–orbit coupling, an alloy's valence edge was mostly within 0.04 eV, but up to 0.12 too low in alloys of very unlike anions, whose highest, partly localised level lay up to 0.18 above it. The small cell also mixes the valleys, so the conduction edge can lie 0.3 eV above the cell's lowest level, and is then uncertain by about 0.1.", "definition": "A barrier is the step in energy that a carrier meets in passing from the first layer into the second, as the mean of the superlattice's two interfaces. For electrons it is the second layer's conduction edge less the first's, and for holes the first layer's valence edge less the second's.", "barriers_eV": {"HSE06": {"electrons": -0.256, "holes": 0.498}, "HSE06 with spin–orbit coupling": {"electrons": -0.256, "holes": 0.436}}, "alignment_as_calculated": "of type II, with electrons in the second layer and holes in the first, whose edges lie 1.70 eV apart, though its smaller barrier is near enough to zero for the method's error to change the type", "first_layer": {"material": "Al0.8125Ga0.1875As", "cell": "one special quasirandom structure of 32 atoms", "unstrained_a_by_Vegards_law_A": 5.663, "mean_strain_in_plane_percent": -0.23, "strain_along_growth_axis_percent": 0.16, "mean_tensile_stress_in_plane_GPa": -0.4, "mean_bond_lengths_A": {"Al–As": 2.449, "Ga–As": 2.452}, "band_gap_eV": {"HSE06": 2.054, "HSE06 with spin–orbit coupling": 1.959}, "HSE06_valleys_above_conduction_edge_eV": {"X": [0.02, 0.02, 0.0], "Δ": [0.13, 0.13, 0.12], "Γ": [0.53], "L": [0.62, 0.62, 0.58, 0.58]}, "splitting_of_top_two_valence_bands_from_its_parents_under_this_strain_eV": 0.02, "small_cells_own_highest_level_above_the_valence_edge_eV": -0.001, "structure_before_relaxing": {"cell_A": [[7.99, 0.0, 0.0], [0.0, 11.3, 0.0], [0.0, 0.0, 8.02]], "symbols": ["Al", "As", "Al", "As", "Al", "As", "Al", "As", "Al", "As", "Al", "As", "Al", "As", "Al", "As", "Al", "As", "Al", "As", "Ga", "As", "Ga", "As", "Al", "As", "Al", "As", "Ga", "As", "Al", "As"], "positions_A": [[0.0, 0.0, 1.002], [0.0, 1.412, 3.007], [1.998, 2.825, 3.007], [1.998, 4.238, 1.002], [0.0, 0.0, 5.012], [0.0, 1.412, 7.017], [1.998, 2.825, 7.017], [1.998, 4.238, 5.012], [0.0, 5.65, 1.002], [0.0, 7.062, 3.007], [1.998, 8.475, 3.007], [1.998, 9.888, 1.002], [0.0, 5.65, 5.012], [0.0, 7.062, 7.017], [1.998, 8.475, 7.017], [1.998, 9.888, 5.012], [3.995, 0.0, 1.002], [3.995, 1.412, 3.007], [5.993, 2.825, 3.007], [5.993, 4.238, 1.002], [3.995, 0.0, 5.012], [3.995, 1.412, 7.017], [5.993, 2.825, 7.017], [5.993, 4.238, 5.012], [3.995, 5.65, 1.002], [3.995, 7.062, 3.007], [5.993, 8.475, 3.007], [5.993, 9.888, 1.002], [3.995, 5.65, 5.012], [3.995, 7.062, 7.017], [5.993, 8.475, 7.017], [5.993, 9.888, 5.012]]}, "structure_after_relaxing": {"cell_A": [[7.99, 0.0, 0.0], [0.0, 11.3, 0.0], [0.0, 0.0, 8.021]], "symbols": ["Al", "As", "Al", "As", "Al", "As", "Al", "As", "Al", "As", "Al", "As", "Al", "As", "Al", "As", "Al", "As", "Al", "As", "Ga", "As", "Ga", "As", "Al", "As", "Al", "As", "Ga", "As", "Al", "As"], "positions_A": [[-0.001, 0.002, 1.003], [0.0, 1.413, 3.009], [1.998, 2.826, 3.009], [1.998, 4.235, 1.003], [-0.002, 0.005, 5.013], [0.002, 1.411, 7.018], [1.998, 2.83, 7.018], [1.995, 4.236, 5.013], [0.001, 5.651, 1.001], [-0.001, 7.061, 3.009], [1.998, 8.476, 3.009], [1.998, 9.886, 1.002], [0.001, 5.654, 5.015], [0.0, 7.063, 7.019], [1.999, 8.476, 7.018], [1.995, 9.887, 5.014], [3.997, -0.001, 1.004], [3.995, 1.412, 3.006], [5.992, 2.823, 3.008], [5.992, 4.236, 1.005], [3.996, 0.002, 5.013], [3.992, 1.411, 7.021], [5.991, 2.826, 7.017], [5.996, 4.236, 5.011], [3.995, 5.648, 1.001], [3.996, 7.061, 3.006], [5.992, 8.476, 3.009], [5.992, 9.884, 1.003], [3.995, 5.65, 5.015], [3.995, 7.063, 7.021], [5.992, 8.476, 7.018], [5.995, 9.885, 5.014]]}}, "second_layer": {"material": "ZnS0.1875Se0.6875Te0.125", "cell": "one special quasirandom structure of 32 atoms", "unstrained_a_by_Vegards_law_A": 5.65, "mean_strain_in_plane_percent": 0.0, "strain_along_growth_axis_percent": 0.06, "mean_tensile_stress_in_plane_GPa": 0.0, "mean_bond_lengths_A": {"Zn–S": 2.36, "Zn–Se": 2.45, "Zn–Te": 2.576}, "band_gap_eV": {"HSE06": 2.296, "HSE06 with spin–orbit coupling": 2.139}, "HSE06_valleys_above_conduction_edge_eV": {"Γ": [0.0], "L": [1.18, 1.17, 1.18, 1.16], "X": [1.32, 1.32, 1.31], "Δ": [1.44, 1.42, 1.42]}, "splitting_of_top_two_valence_bands_from_its_parents_under_this_strain_eV": 0.0, "small_cells_own_highest_level_above_the_valence_edge_eV": 0.058, "structure_before_relaxing": {"cell_A": [[7.99, 0.0, 0.0], [0.0, 11.3, 0.0], [0.0, 0.0, 7.99]], "symbols": ["Zn", "S", "Zn", "Se", "Zn", "Se", "Zn", "Se", "Zn", "S", "Zn", "Se", "Zn", "Se", "Zn", "Te", "Zn", "S", "Zn", "Se", "Zn", "Se", "Zn", "Se", "Zn", "Te", "Zn", "Se", "Zn", "Se", "Zn", "Se"], "positions_A": [[0.0, 0.0, 0.999], [0.0, 1.412, 2.996], [1.998, 2.825, 2.996], [1.998, 4.238, 0.999], [0.0, 0.0, 4.994], [0.0, 1.412, 6.992], [1.998, 2.825, 6.992], [1.998, 4.238, 4.994], [0.0, 5.65, 0.999], [0.0, 7.062, 2.996], [1.998, 8.475, 2.996], [1.998, 9.888, 0.999], [0.0, 5.65, 4.994], [0.0, 7.062, 6.992], [1.998, 8.475, 6.992], [1.998, 9.888, 4.994], [3.995, 0.0, 0.999], [3.995, 1.412, 2.996], [5.993, 2.825, 2.996], [5.993, 4.238, 0.999], [3.995, 0.0, 4.994], [3.995, 1.412, 6.992], [5.993, 2.825, 6.992], [5.993, 4.238, 4.994], [3.995, 5.65, 0.999], [3.995, 7.062, 2.996], [5.993, 8.475, 2.996], [5.993, 9.888, 0.999], [3.995, 5.65, 4.994], [3.995, 7.062, 6.992], [5.993, 8.475, 6.992], [5.993, 9.888, 4.994]]}, "structure_after_relaxing": {"cell_A": [[7.99, 0.0, 0.0], [0.0, 11.3, 0.0], [0.0, 0.0, 7.995]], "symbols": ["Zn", "S", "Zn", "Se", "Zn", "Se", "Zn", "Se", "Zn", "S", "Zn", "Se", "Zn", "Se", "Zn", "Te", "Zn", "S", "Zn", "Se", "Zn", "Se", "Zn", "Se", "Zn", "Te", "Zn", "Se", "Zn", "Se", "Zn", "Se"], "positions_A": [[-0.004, 0.079, 1.06], [-0.014, 1.45, 2.98], [2.0, 2.72, 2.997], [1.965, 4.19, 1.02], [-0.081, 0.162, 4.937], [-0.012, 1.43, 7.015], [1.977, 2.821, 6.996], [1.964, 4.19, 4.977], [-0.018, 5.658, 1.064], [-0.027, 7.03, 2.98], [1.838, 8.421, 2.904], [1.979, 9.942, 1.012], [-0.001, 5.684, 4.931], [-0.018, 7.029, 7.011], [1.992, 8.421, 7.092], [1.978, 9.925, 4.989], [4.005, 0.051, 1.071], [4.012, 1.443, 2.981], [5.991, 2.742, 2.989], [6.024, 4.184, 1.017], [4.08, 0.123, 4.924], [4.008, 1.437, 7.011], [6.014, 2.836, 7.0], [6.024, 4.195, 4.977], [4.007, 5.521, 0.923], [4.011, 7.042, 2.985], [6.139, 8.512, 2.997], [6.017, 9.935, 1.011], [3.991, 5.546, 5.076], [4.018, 7.037, 7.013], [6.006, 8.509, 7.0], [6.018, 9.935, 4.987]]}}, "superlattice_before_relaxing": {"cell_A": [[7.99, 0.0, 0.0], [0.0, 11.3, 0.0], [0.0, 0.0, 32.033]], "symbols": ["Al", "As", "Al", "As", "Al", "As", "Al", "As", "Al", "As", "Al", "As", "Al", "As", "Al", "As", "Al", "As", "Al", "As", "Ga", "As", "Ga", "As", "Al", "As", "Al", "As", "Ga", "As", "Al", "As", "Al", "As", "Al", "As", "Al", "As", "Al", "As", "Al", "As", "Al", "As", "Al", "As", "Al", "As", "Al", "As", "Al", "As", "Ga", "As", "Ga", "As", "Al", "As", "Al", "As", "Ga", "As", "Al", "As", "Zn", "S", "Zn", "Se", "Zn", "Se", "Zn", "Se", "Zn", "S", "Zn", "Se", "Zn", "Se", "Zn", "Te", "Zn", "S", "Zn", "Se", "Zn", "Se", "Zn", "Se", "Zn", "Te", "Zn", "Se", "Zn", "Se", "Zn", "Se", "Zn", "S", "Zn", "Se", "Zn", "Se", "Zn", "Se", "Zn", "S", "Zn", "Se", "Zn", "Se", "Zn", "Te", "Zn", "S", "Zn", "Se", "Zn", "Se", "Zn", "Se", "Zn", "Te", "Zn", "Se", "Zn", "Se", "Zn", "Se"], "positions_A": [[7.989, 0.002, 1.003], [0.0, 1.413, 3.009], [1.998, 2.826, 3.009], [1.998, 4.235, 1.003], [7.989, 0.005, 5.013], [0.002, 1.411, 7.018], [1.998, 2.83, 7.018], [1.995, 4.236, 5.013], [0.001, 5.651, 1.001], [7.989, 7.061, 3.009], [1.998, 8.476, 3.009], [1.998, 9.886, 1.002], [0.001, 5.654, 5.015], [0.0, 7.063, 7.019], [1.999, 8.476, 7.018], [1.995, 9.887, 5.014], [3.997, 11.299, 1.004], [3.995, 1.412, 3.006], [5.992, 2.823, 3.008], [5.992, 4.236, 1.005], [3.996, 0.002, 5.013], [3.992, 1.411, 7.021], [5.991, 2.826, 7.017], [5.996, 4.236, 5.011], [3.995, 5.648, 1.001], [3.996, 7.061, 3.006], [5.992, 8.476, 3.009], [5.992, 9.884, 1.003], [3.995, 5.65, 5.015], [3.995, 7.063, 7.021], [5.992, 8.476, 7.018], [5.995, 9.885, 5.014], [7.989, 0.002, 9.025], [0.0, 1.413, 11.03], [1.998, 2.826, 11.03], [1.998, 4.235, 9.024], [7.989, 0.005, 13.034], [0.002, 1.411, 15.04], [1.998, 2.83, 15.039], [1.995, 4.236, 13.034], [0.001, 5.651, 9.023], [7.989, 7.061, 11.03], [1.998, 8.476, 11.03], [1.998, 9.886, 9.023], [0.001, 5.654, 13.037], [0.0, 7.063, 15.04], [1.999, 8.476, 15.039], [1.995, 9.887, 13.036], [3.997, 11.299, 9.025], [3.995, 1.412, 11.027], [5.992, 2.823, 11.03], [5.992, 4.236, 9.026], [3.996, 0.002, 13.035], [3.992, 1.411, 15.043], [5.991, 2.826, 15.039], [5.996, 4.236, 13.032], [3.995, 5.648, 9.023], [3.996, 7.061, 11.027], [5.992, 8.476, 11.031], [5.992, 9.884, 9.024], [3.995, 5.65, 13.036], [3.995, 7.063, 15.043], [5.992, 8.476, 15.04], [5.995, 9.885, 13.035], [7.986, 0.079, 17.103], [7.976, 1.45, 19.023], [2.0, 2.72, 19.04], [1.965, 4.19, 17.062], [7.909, 0.162, 20.98], [7.979, 1.43, 23.058], [1.977, 2.821, 23.039], [1.964, 4.19, 21.02], [7.972, 5.658, 17.106], [7.964, 7.03, 19.023], [1.838, 8.421, 18.947], [1.979, 9.942, 17.055], [7.989, 5.684, 20.974], [7.972, 7.029, 23.054], [1.992, 8.421, 23.135], [1.978, 9.925, 21.032], [4.005, 0.051, 17.113], [4.012, 1.443, 19.024], [5.991, 2.742, 19.032], [6.024, 4.184, 17.06], [4.08, 0.123, 20.967], [4.008, 1.437, 23.054], [6.014, 2.836, 23.043], [6.024, 4.195, 21.02], [4.007, 5.521, 16.966], [4.011, 7.042, 19.028], [6.139, 8.512, 19.04], [6.017, 9.935, 17.054], [3.991, 5.546, 21.119], [4.018, 7.037, 23.056], [6.006, 8.509, 23.043], [6.018, 9.935, 21.03], [7.986, 0.079, 25.098], [7.976, 1.45, 27.018], [2.0, 2.72, 27.036], [1.965, 4.19, 25.058], [7.909, 0.162, 28.975], [7.979, 1.43, 31.053], [1.977, 2.821, 31.034], [1.964, 4.19, 29.015], [7.972, 5.658, 25.102], [7.964, 7.03, 27.019], [1.838, 8.421, 26.943], [1.979, 9.942, 25.05], [7.989, 5.684, 28.969], [7.972, 7.029, 31.049], [1.992, 8.421, 31.13], [1.978, 9.925, 29.027], [4.005, 0.051, 25.109], [4.012, 1.443, 27.019], [5.991, 2.742, 27.027], [6.024, 4.184, 25.055], [4.08, 0.123, 28.962], [4.008, 1.437, 31.049], [6.014, 2.836, 31.038], [6.024, 4.195, 29.015], [4.007, 5.521, 24.961], [4.011, 7.042, 27.024], [6.139, 8.512, 27.035], [6.017, 9.935, 25.05], [3.991, 5.546, 29.115], [4.018, 7.037, 31.051], [6.006, 8.509, 31.038], [6.018, 9.935, 29.025]]}, "superlattice_after_relaxing": {"cell_A": [[7.99, 0.0, 0.0], [0.0, 11.3, 0.0], [0.0, 0.0, 32.033]], "symbols": ["Al", "As", "Al", "As", "Al", "As", "Al", "As", "Al", "As", "Al", "As", "Al", "As", "Al", "As", "Al", "As", "Al", "As", "Ga", "As", "Ga", "As", "Al", "As", "Al", "As", "Ga", "As", "Al", "As", "Al", "As", "Al", "As", "Al", "As", "Al", "As", "Al", "As", "Al", "As", "Al", "As", "Al", "As", "Al", "As", "Al", "As", "Ga", "As", "Ga", "As", "Al", "As", "Al", "As", "Ga", "As", "Al", "As", "Zn", "S", "Zn", "Se", "Zn", "Se", "Zn", "Se", "Zn", "S", "Zn", "Se", "Zn", "Se", "Zn", "Te", "Zn", "S", "Zn", "Se", "Zn", "Se", "Zn", "Se", "Zn", "Te", "Zn", "Se", "Zn", "Se", "Zn", "Se", "Zn", "S", "Zn", "Se", "Zn", "Se", "Zn", "Se", "Zn", "S", "Zn", "Se", "Zn", "Se", "Zn", "Te", "Zn", "S", "Zn", "Se", "Zn", "Se", "Zn", "Se", "Zn", "Te", "Zn", "Se", "Zn", "Se", "Zn", "Se"], "positions_A": [[7.982, 0.01, 1.046], [-0.002, 1.483, 3.005], [1.994, 2.905, 3.019], [1.995, 4.296, 1.016], [7.986, 0.083, 5.018], [0.002, 1.487, 7.022], [1.996, 2.906, 7.031], [1.991, 4.308, 5.028], [-0.01, 5.671, 1.045], [7.988, 7.146, 3.003], [1.995, 8.566, 3.049], [1.995, 9.933, 1.038], [-0.001, 5.731, 5.014], [-0.001, 7.136, 7.024], [1.998, 8.55, 7.04], [1.991, 9.966, 5.05], [3.992, 11.323, 1.022], [3.989, 1.484, 2.994], [5.989, 2.895, 3.032], [5.984, 4.297, 1.044], [3.995, 0.079, 5.017], [3.992, 1.488, 7.028], [5.992, 2.902, 7.033], [5.996, 4.308, 5.031], [3.993, 5.676, 1.085], [3.989, 7.15, 3.029], [5.987, 8.559, 3.02], [5.983, 9.93, 0.999], [3.995, 5.723, 5.026], [3.995, 7.138, 7.026], [5.992, 8.552, 7.031], [5.995, 9.961, 5.028], [7.99, 0.079, 9.026], [0.002, 1.483, 11.033], [1.999, 2.901, 11.046], [1.998, 4.307, 9.038], [7.995, 0.064, 13.028], [0.018, 1.448, 15.027], [1.996, 2.85, 14.993], [2.002, 4.323, 13.047], [0.001, 5.725, 9.03], [7.99, 7.132, 11.04], [2.0, 8.545, 11.033], [1.998, 9.964, 9.038], [0.006, 5.743, 13.062], [0.006, 7.116, 15.085], [2.0, 8.508, 15.006], [2.001, 9.95, 13.037], [3.998, 11.374, 9.033], [3.996, 1.486, 11.038], [5.995, 2.897, 11.037], [5.994, 4.31, 9.039], [3.996, 0.076, 13.05], [3.987, 1.445, 15.076], [6.001, 2.801, 14.935], [5.996, 4.327, 13.03], [3.996, 5.716, 9.016], [3.999, 7.139, 11.001], [5.994, 8.55, 11.041], [5.995, 9.961, 9.038], [3.998, 5.751, 13.013], [3.999, 7.113, 15.031], [6.0, 8.506, 15.027], [5.995, 9.953, 13.054], [7.992, 0.104, 17.021], [7.982, 1.38, 19.017], [2.013, 2.641, 19.028], [1.975, 4.146, 17.051], [7.913, 0.083, 20.965], [7.979, 1.348, 23.049], [1.978, 2.74, 23.027], [1.971, 4.111, 21.007], [7.973, 5.675, 17.024], [7.972, 6.943, 19.027], [1.85, 8.326, 18.908], [1.985, 9.892, 17.02], [7.997, 5.6, 20.967], [7.98, 6.95, 23.044], [1.996, 8.35, 23.107], [1.983, 9.845, 20.991], [4.017, 0.061, 17.063], [4.023, 1.374, 19.032], [5.998, 2.678, 19.004], [6.027, 4.135, 17.02], [4.084, 0.046, 20.962], [4.01, 1.356, 23.048], [6.015, 2.76, 23.028], [6.026, 4.119, 21.004], [4.019, 5.532, 16.841], [4.019, 6.941, 19.005], [6.143, 8.412, 19.032], [6.027, 9.886, 17.062], [3.994, 5.473, 21.118], [4.02, 6.96, 23.056], [6.013, 8.427, 23.026], [6.021, 9.854, 21.012], [7.981, -0.005, 25.091], [7.973, 1.372, 27.012], [2.0, 2.646, 27.023], [1.968, 4.114, 25.045], [7.906, 0.093, 28.973], [7.966, 1.395, 31.066], [1.979, 2.842, 31.136], [1.951, 4.088, 29.016], [7.975, 5.582, 25.09], [7.964, 6.948, 27.013], [1.836, 8.347, 26.943], [1.976, 9.856, 25.037], [7.981, 5.577, 28.945], [7.964, 6.981, 31.003], [1.98, 8.419, 31.207], [1.968, 9.848, 29.032], [4.004, -0.036, 25.096], [4.006, 1.363, 27.002], [5.983, 2.663, 27.02], [6.025, 4.107, 25.047], [4.075, 0.034, 28.934], [4.004, 1.393, 31.018], [5.995, 2.872, 31.153], [6.015, 4.095, 29.021], [4.01, 5.452, 24.972], [4.004, 6.955, 27.057], [6.134, 8.425, 27.027], [6.014, 9.846, 25.038], [3.977, 5.437, 29.145], [4.006, 6.988, 31.071], [5.995, 8.513, 31.088], [6.019, 9.861, 29.006]]}, "run_times": ["r²SCAN+rVV10 relaxation of a strained layer in VASP, 2 runs (32 atoms): 549 to 1,545 s each on 16 vCPUs (AMD EPYC).", "r²SCAN and HSE06 levels of a strained layer in VASP, 2 runs (32 atoms): 545 to 2,364 s each on 16 vCPUs (AMD EPYC, Intel Xeon).", "r²SCAN levels of a strained layer, without and with spin–orbit coupling, in VASP, 2 runs (32 atoms): 432 to 640 s each on 16 vCPUs (AMD EPYC).", "r²SCAN relaxation of the superlattice in VASP (128 atoms): 2,459 s on 60 vCPUs (AMD EPYC)."]}